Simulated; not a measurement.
{"formula": "Ca2AgAu4Sn3", "space_group": "P-4m2", "property": "optical response and colour of a metal", "method": {"name": "r²SCAN", "program": "dft", "known_error": "In our tests on 21 metals, its reflectance near 633 nm missed the measured one by 4 percentage points in the median, but by 19 to 28 in copper, TiN and AuAl₂, and in an earlier test by 38 in VN."}, "notes": ["The spectrum is that of independent particles, without local fields or spin–orbit coupling. The free electrons' damping isn't calculated, but taken as 0.1 eV. The transitions between bands are smeared by 0.1 eV, and their lifetimes, which would smooth peaks and dips, are left out.", "A reflectance is a flat surface's at normal incidence, and the colour is that of its mirror reflection in daylight. They and ε are means over polarisations. The film is free-standing and has that mean ε, and the sunlight is AM1.5G. The sphere is far smaller than the wavelength, and a value for a range is a mean over photon energy.", "r²SCAN puts the filled d bands of Au too high, so any transitions from them begin too low, in a true metal by some tenths of an eV.", "The lowest plasmon is taken as the first energy at which ε₁ rises through zero with an ε₂ under 2, or under 5 if that zero is sharp. The strongest peak of energy loss can lie far higher. Over 8 eV ε₁ often grazes zero, so the plasmon can be many eV wide, and another zero could have counted. Its energy hasn't been tested against measurement."], "values": {"unscreened_plasma_energy_of_free_electrons_eV": 4.98, "least_unscreened_plasma_energy_over_polarisations_eV": 4.5, "polarisation_of_plasmon_and_onset": "across c", "lowest_plasmon_eV": 10.54, "interband_onset_eV": null, "reflectance_percent": {"450 nm": 51, "550 nm": 62, "633 nm": 59, "650 nm": 59}, "permittivity_at_633_nm": {"ε1": -4.6, "ε2": 16}, "interband_ε2": {"0.5 eV": 74, "0.75 eV": 36, "1 eV": 20, "1.25 eV": 16, "1.5 eV": 15, "2 eV": 15, "3 eV": 9.5, "5 eV": 5.5}, "plasmonic_quality_−ε1/ε2_at_633_nm": 0.29, "colour_CIELAB": {"L*": 82, "a*": -6, "b*": 8, "C*": 10}, "sunlight_absorbed_by_an_opaque_piece_percent": 37, "daylight_through_a_10_nm_film_percent": 27, "width_of_hyperbolic_range_eV": 0.0, "absorption_of_a_small_sphere_in_water_um2_per_um3": {"400 to 700 nm": 21, "700 to 1350 nm": 6.8}, "mean_interband_ε2_from_800_to_2500_nm": 29}, "structure": {"cell": {"a": 4.573, "c": 11.291}, "sites": [["Ca", "2g", 0, 0.5, 0.2538], ["Ag", "1a", 0, 0, 0], ["Au", "1c", 0.5, 0.5, 0.5], ["Au", "1d", 0, 0, 0.5], ["Au", "2g", 0, 0.5, 0.8645], ["Sn", "1b", 0.5, 0.5, 0], ["Sn", "2g", 0, 0.5, 0.6332]], "relaxed_in": "r²SCAN", "starting_structure": "a calculated one from the Alexandria database"}, "ground_state": {"method": "r²SCAN", "program": "dft", "energy_above_hull_meV_per_atom": 53, "magnetic_order": "none"}, "notes_on_the_results": {"notes": ["The free electrons' plasma energy is 4.98 eV (5.2 across c and 4.5 along c). The plasmon is given for light polarised across c, where the crystal conducts best. That polarisation's ε₁ first rises through zero at 1.49 eV, but with an ε₂ of 14 that is too damped to count as a plasmon. The lowest zero that is sharp, or has little loss, is the plasmon at 10.54 eV.", "For light polarised across c, the ε₂ of the transitions between bands is already over 1 at 0.3 eV, the lowest energy that is looked at, so no onset is given. A clear window, in which it stays under 1 just above the plasmon, is looked for only where the plasmon lies under 5 eV.", "At 633 nm, by axis, ε is 0.56 + 17i across c and −15 + 13i along c. Depending on the polarisation, it reflects 51% across c and 74% along c, a contrast of 23 points.", "The absorption of a small sphere of it in water has no strong, clear peak between 0.5 and 5 eV, but rises to 91 μm² per μm³ by 5 eV. The sphere's plasmon needs ε₁ near −3.5 and a small ε₂.", "From 1.49 eV to 1.87 eV, ε₁ is negative for one polarisation and positive for another, and that is the widest of several such stretches. But to count as hyperbolic it has to be larger in size than ε₂ in both, and no such range is 0.05 eV wide. Within that stretch it comes nearest at 1.64 eV, where ε is 3.3 + 16i across c and −12 + 21i along c."]}, "run_times": {"this_property": ["r²SCAN single point with independent-particle optics (10 atoms, 256 k-points, 128-point k-mesh for the optics, 158 bands, k·p interpolation between the k-points): 2.1 min on 4 vCPUs (AMD EPYC)."]}}